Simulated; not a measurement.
{"formula": "BaDyFe2O5", "space_group": "Pmma", "property": "electric field gradients and quadrupole couplings", "method": {"name": "r²SCAN+U (U = 2.5 eV on Fe)", "program": "our DFT code", "known_error": "In our tests on 74 crystals, none a known magnet or with a U, 83 quadrupole couplings lay typically 10% from the measured ones, but small ones can be far off, and in four salts with nearly degenerate d orbitals Fe's Mössbauer splittings were mostly 1.6 to 3 times too large."}, "notes": ["The gradients are for atoms at rest. Vzz is the tensor's principal value of largest size. A coupling is the size of eQVzz/h, for the isotope's tabulated quadrupole moment Q (Stone, IAEA, INDC(NDS)-0833, 2021). A site's number counts its element's sites in the structure's order.", "The gradients are those of the magnetic state, whose order, uneven filling of the orbitals or slight distortion can give a site a gradient or an asymmetry that the structure's symmetry forbids. Where it makes a site's atoms differ, the largest is given. An NQR line leaves out the hyperfine field of that order, which would split it.", "Any hyperfine field from the 4f moments of Dy is left out.", "The remaining notes are on the crystal's structure and ground state.", "Dy is calculated as trivalent, with its 4f electrons held in the core, so their moment and levels are left out. Its PAW file is pslibrary's, regenerated with an added f projector that was set by agreement with VASP.", "In our tests on oxides, the gap in r²SCAN with a U missed measured ones by 0.5 eV on average, and was about as often too wide as too narrow.", "r²SCAN+U can choose the wrong magnetic order, or give one to a crystal that really has none."], "caution": "The crystal's structure or ground state is in some doubt; see the notes after the results.", "structure": {"cell": {"a": 8.059, "b": 3.843, "c": 7.56}, "sites": [["Ba", "2a", 0, 0, 0], ["Dy", "2c", 0, 0, 0.5], ["Fe", "2f", 0.25, 0.5, 0.2554], ["Fe", "2f", 0.25, 0.5, 0.7306], ["O", "2e", 0.25, 0, 0.315], ["O", "2e", 0.25, 0, 0.6771], ["O", "2f", 0.25, 0.5, 0.0051], ["O", "4j", 0.0126, 0.5, 0.313]], "relaxed_in": "r²SCAN+U (U = 2.5 eV on Fe)", "starting_structure": "a measured one from the Crystallography Open Database"}, "values": {"sites": {"Ba": {"Vzz_1e21_V_per_m2": 7.92, "asymmetry": 0.22, "isotope": "137Ba", "quadrupole_coupling_size_MHz": 45.2, "highest_NQR_line_MHz": 22.8}, "Dy": {"Vzz_1e21_V_per_m2": null}, "Fe1": {"Vzz_1e21_V_per_m2": 4.15, "asymmetry": 0.7}, "Fe2": {"Vzz_1e21_V_per_m2": 11.1, "asymmetry": 0.57}, "O1": {"Vzz_1e21_V_per_m2": 4.58, "asymmetry": 0.62, "Vzz_axis": "along b", "isotope": "17O", "quadrupole_coupling_size_MHz": 2.84, "highest_NQR_line_MHz": 0.799}, "O2": {"Vzz_1e21_V_per_m2": 3.67, "asymmetry": 0.27, "Vzz_axis": "along b (towards a neighbouring Fe)", "isotope": "17O", "quadrupole_coupling_size_MHz": 2.27, "highest_NQR_line_MHz": 0.672}, "O3": {"Vzz_1e21_V_per_m2": 5.18, "asymmetry": 0.2, "Vzz_axis": "along c (towards a neighbouring Fe)", "isotope": "17O", "quadrupole_coupling_size_MHz": 3.21, "highest_NQR_line_MHz": 0.955}, "O4": {"Vzz_1e21_V_per_m2": 4.12, "asymmetry": 0.39, "Vzz_axis": "towards a neighbouring Fe", "isotope": "17O", "quadrupole_coupling_size_MHz": 2.55, "highest_NQR_line_MHz": 0.744}}}, "ground_state": {"method": "r²SCAN+U", "program": "our DFT code", "energy_above_hull_meV_per_atom": 16, "magnetic_order_without_4f_moments": "antiferromagnetic"}, "notes_on_the_results": {"notes": ["In 10²¹ V/m², Vzz comes out as −4.19 (asymmetry 0.70) at Dy. That isn't given as a value, since the 4f electrons are frozen as a round shell, which leaves out their own gradient.", "By Löwdin's projections, O1's p orbital along the axis of Vzz holds 1.65 electrons, and the two across it 1.73 each on average; O3's p orbital along the axis of Vzz holds 1.65 electrons, and the two across it 1.72 each on average; O4's p orbital along the axis of Vzz holds 1.66 electrons, and the two across it 1.72 each on average. These counts move charge from anions to cations, so they compare only between sites with like neighbours, and to about 0.03 electron. In our tests an imbalance of under 0.2 electron followed the gradient poorly.", "The remaining notes are on the crystal's structure and ground state.", "The lowest calculated mixture of competing phases rests on the fitted energy of Fe, with which that metal's compounds are usually off by 0.1 eV for each of its atoms, and seldom by over 0.3. Alloys and other metal-rich compounds of Fe are left out in r²SCAN+U, and one of them might lower the mixture.", "The electrons with a U may settle in several states, and this is the lowest that a search found in this cell."]}, "run_times": {"this_property": ["Our DFT code, r²SCAN+U single point with electric field gradients (36 atoms, 96 k-points, spin-polarised): 32 s on 16 vCPUs (AMD EPYC).", "Our DFT code, r²SCAN+U single point (36 atoms, 96 k-points, spin-polarised): 91 s on 16 vCPUs (AMD EPYC).", "Together these used 33 vCPU-minutes."]}}